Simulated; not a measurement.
{"formula": "La2AuZn", "space_group": "Fm-3m", "property": "relaxed structure and formation energy", "method": {"name": "r²SCAN", "program": "our DFT code", "known_error": "On alloys and other crystals with few anions or none in our tests, it missed measured formation enthalpies by 0.05 eV per atom and volumes by 1.5% on average. Its competing phases and elements may have used any of our builds. Put on one zero, their energies agreed within 0.13 meV per atom in nine of ten, but about one magnetic run in fifty ended in another state."}, "notes": ["A learned potential took the relaxation's first steps, and DFT finished it. No distortion of lower symmetry was looked for, except any that an order of spins or orbitals brings, so the crystal may be unstable against one.", "The values with spin–orbit coupling rest on a further run, with no atom moved. All the others leave it out. In our tests on six compounds, our DFT code and VASP differed by 0.01 eV per atom on average in the coupling's effect on the formation energy.", "The hull is built from a list of measured and predicted phases of these elements, in the same method. Most of those were relaxed by a learned potential and then loosely by DFT, which in a few left the potential's cell as it was.", "In our tests the cohesive energies of 22 transition metals missed by 0.4 eV per atom on average, and a compound carries its elements' errors in proportion.", "The states at the Fermi level are averaged over about 0.1 eV.", "The formation energy is relative to double hcp La, fcc Au and hcp Zn."], "structure": {"cell": {"a": 7.539}, "sites": [["La", "8c", 0.25, 0.25, 0.25], ["Au", "4a", 0, 0, 0], ["Zn", "4b", 0.5, 0.5, 0.5]], "relaxed_in": "r²SCAN", "before_relaxation": {"source": "a calculated one from the Alexandria database", "space_group": "Fm-3m", "cell": {"a": 7.562}, "sites": [["La", "8c", 0.25, 0.25, 0.25], ["Au", "4a", 0, 0, 0], ["Zn", "4b", 0.5, 0.5, 0.5]]}}, "values": {"formation_energy_eV_per_atom": -0.563, "energy_above_hull_meV_per_atom": 51, "cohesive_energy_eV_per_atom": 3.75, "band_gap_eV": 0.0, "states_at_fermi_level_per_eV_per_atom": 0.71, "unenhanced_sommerfeld_coefficient_mJ_per_K2_per_mol_of_atoms": 1.68, "density_g_per_cm3": 8.37, "volume_Å3_per_atom": 26.78, "magnetic_order": "none", "formation_energy_with_spin_orbit_eV_per_atom": -0.574, "band_gap_with_spin_orbit_eV": 0.0, "states_at_fermi_level_with_spin_orbit_per_eV_per_atom": 0.72, "dimensions_of_bonding": 3, "is_polar": false, "nearest_neighbours_Å": {"La–Au": 3.26, "La–Zn": 3.26}, "neighbours": {"La": "4 Au at 3.26 Å, 4 Zn at 3.26 Å and 6 La at 3.77 Å", "Au": "8 La at 3.26 Å [cube]", "Zn": "8 La at 3.26 Å [cube]"}, "shortest_distances_of_other_pairs_Å": {"Au–Zn": 3.77}, "lowest_mixture_of_other_formulas": [{"formula": "LaAu", "space_group": "Cmcm", "share_of_atoms": 0.5, "formation_energy_eV_per_atom": -0.9, "structure_is_from": "the Materials Project"}, {"formula": "LaZn", "space_group": "Pm-3m", "share_of_atoms": 0.5, "formation_energy_eV_per_atom": -0.329, "structure_is_from": "the Materials Project"}], "energy_above_that_mixture_meV_per_atom": 51}, "notes_on_the_results": {"notes": ["Another structure of this formula, one from Alexandria in space group Pmma, lies 27 meV per atom below the crystal. That structure has a formation energy of −0.590 eV per atom and 26.7 Å³ per atom, and is listed with 8 atoms in its primitive cell. On its own mesh of k-points, that structure's gap is zero in r²SCAN.", "The relaxed crystal is itself among the listed phases, one built by analogy.", "No lower state came from starting with parallel or opposed spins."]}, "run_times": {"relaxation_and_ground_state": ["The learned potential PET-MAD, first guess at the structure, which DFT may not use (4 atoms): 9 s on 4 vCPUs (Intel Xeon).", "Our DFT code, r²SCAN single point, 11 runs: from 4 s (4 atoms, 432 k-points, light settings) to 41 s (8 atoms, 256 k-points, spin-polarised, light settings) on 4 vCPUs (Intel Xeon), summing to 2.5 min.", "Our DFT code, r²SCAN relaxation, 2 runs (4 atoms, 4 steps): 8 s (7×7×7 k-mesh) and 14 s (2,000 k-points) on 4 vCPUs (Intel Xeon).", "Our DFT code, r²SCAN single point with band energies (4 atoms, 432 k-points, bands at 83 k-points): 9 s on 4 vCPUs (Intel Xeon).", "Our DFT code, r²SCAN single point with density of states (4 atoms, 11×11×11 k-mesh): 14 s on 4 vCPUs (Intel Xeon).", "Our DFT code, r²SCAN+SOC single point with density of states (4 atoms, 11×11×11 k-mesh): 4 s on 16 vCPUs (AMD EPYC).", "Together these used 15 vCPU-minutes."]}}